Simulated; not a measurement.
{"formula": "Mg5Ta3N8", "space_group": "R-3m", "property": "optical response and colour of a metal", "method": {"name": "r²SCAN", "program": "dft", "known_error": "In our tests on 21 metals, its reflectance near 633 nm missed the measured one by 4 percentage points in the median, but by 19 to 28 in copper, TiN and AuAl₂, and in an earlier test by 38 in VN."}, "notes": ["The spectrum is that of independent particles, without local fields or spin–orbit coupling. The free electrons' damping isn't calculated, but taken as 0.1 eV. The transitions between bands are smeared by 0.1 eV, and their lifetimes, which would smooth peaks and dips, are left out.", "A reflectance is a flat surface's at normal incidence, and the colour is that of its mirror reflection in daylight. They and ε are means over polarisations. The film is free-standing and has that mean ε, and the sunlight is AM1.5G. The sphere is far smaller than the wavelength, and a value for a range is a mean over photon energy.", "The lowest plasmon is taken as the first energy at which ε₁ rises through zero with an ε₂ under 2, or under 5 if that zero is sharp. The strongest peak of energy loss can lie far higher."], "structure": {"cell": {"a": 6.152, "c": 15.166}, "sites": [["Mg", "3a", 0, 0, 0], ["Mg", "3b", 0, 0, 0.5], ["Mg", "9d", 0.5, 0, 0.5], ["Ta", "9e", 0.5, 0, 0], ["N", "6c", 0, 0, 0.2537], ["N", "18h", 0.1614, 0.8386, 0.5884]], "relaxed_in": "r²SCAN", "starting_structure": "a calculated one from the Alexandria database"}, "values": {"unscreened_plasma_energy_of_free_electrons_eV": 3.33, "least_unscreened_plasma_energy_over_polarisations_eV": 2.7, "polarisation_of_plasmon_and_onset": "across c", "lowest_plasmon_eV": 1.27, "interband_onset_eV": null, "width_of_clear_window_above_plasmon_eV": 0.25, "reflectance_percent": {"450 nm": 25, "550 nm": 21, "633 nm": 17, "650 nm": 16}, "permittivity_at_633_nm": {"ε1": 5.8, "ε2": 0.78}, "interband_ε2": {"0.5 eV": 3.8, "0.75 eV": 0.86, "1 eV": 0.27, "1.25 eV": 0.13, "1.5 eV": 0.69, "2 eV": 0.73, "3 eV": 4.3, "5 eV": 4.1}, "colour_CIELAB": {"L*": 53, "a*": -2, "b*": -8, "C*": 8}, "sunlight_absorbed_by_an_opaque_piece_percent": 69, "daylight_through_a_10_nm_film_percent": 78, "width_of_hyperbolic_range_eV": 0.11, "absorption_of_a_small_sphere_in_water_um2_per_um3": {"400 to 700 nm": 4.2, "700 to 1350 nm": 13}, "mean_interband_ε2_from_800_to_2500_nm": 0.78}, "ground_state": {"method": "r²SCAN", "program": "dft", "energy_above_hull_meV_per_atom": 36, "magnetic_order": "none"}, "notes_on_the_results": {"notes": ["The free electrons' plasma energy is 3.33 eV (3.6 across c and 2.7 along c). The plasmon is given for light polarised across c, where the crystal conducts best. With the transitions between bands, the lowest plasmon lies at 1.27 eV, where that polarisation's ε₁ rises through zero and ε₂, with the free electrons' part, is 0.80. By axis, the lowest plasmons are: 1.27 eV across c and 1.05 eV along c.", "Up to 8 eV, the mean ε₂ of the transitions between bands has local peaks of 1.1 at 1.6 eV, 5.4 at 3.2 eV and 8.5 at 4.0 eV. For light polarised across c, the ε₂ of the transitions between bands is already over 1 at 0.3 eV, the lowest energy that is looked at, so no onset is given. But it falls under 1 higher up. Counting only energies below 5 eV, it stays there longest from 0.78 eV, and that stretch ends at 1.52 eV. It stays under 1 from the plasmon up to 1.52 eV, which is a clear window of 0.25 eV.", "Between 0.5 and 5 eV, a small sphere of it in water absorbs with its most prominent peak at 1.09 eV, where its cross-section for each volume is 64 μm² per μm³ and ε is −3.5 + 1.3i for the polarisation that absorbs most. The sphere's plasmon needs ε₁ near −3.5 and a small ε₂.", "From 1.10 eV to 1.21 eV the crystal is hyperbolic: ε₁ is negative for one polarisation and positive for another, and in both larger in size than ε₂. The loss matters least at 1.14 eV, where ε is −2.4 + 1.1i across c and 1.2 + 0.55i along c. Its lower end is set by the positive ε₁, and just beyond it ε is 0.58 + 0.63i along c. Its upper end is set by the negative ε₁, and just beyond it ε is −0.86 + 0.89i across c."]}, "run_times": {"this_property": ["r²SCAN single point with independent-particle optics (16 atoms, 7×7×7 k-mesh, 71 empty bands): 22 min on 4 vCPUs (AMD EPYC)."]}}